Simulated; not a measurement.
{"formula": "Ca5Al2Sb6", "space_group": "Pbam", "property": "point defect", "of": {"defect": "As on Sb's site", "site": ["Sb", "4h", 0.1562, 0.0939, 0.5]}, "method": {"name": "r²SCAN+rVV10 supercell at one k-point, searched from several starting structures in PBEsol, corrected for its size, and set against HSE06's band edges", "program": "VASP 6.6.1, with our DFT code for the band edges and the permittivity, and pydefect 0.10.1 for the correction"}, "notes": ["An electron that might trap itself beside it wasn't sought. Only the nearest neighbours are listed, so longer bonds may be left out."], "caution": "Some of these results are doubtful; see the notes after them.", "structure": {"cell": {"a": 12.033, "b": 14.018, "c": 4.456}, "sites": [["Ca", "2a", 0, 0, 0], ["Ca", "4g", 0.0922, 0.2477, 0], ["Ca", "4g", 0.1742, 0.513, 0], ["Al", "4h", 0.169, 0.7117, 0.5], ["Sb", "4g", 0.1612, 0.8212, 0], ["Sb", "4h", 0.0241, 0.4002, 0.5], ["Sb", "4h", 0.1562, 0.0939, 0.5]], "relaxed_in": "r²SCAN+rVV10", "starting_structure": "a calculated one from the Materials Project"}, "values": {"stable_charges": null, "transition_levels": null, "formation_energy_with_fermi_level_at_valence_band_top_eV": null, "formation_energy_with_fermi_level_in_mid_gap_eV": null}, "ground_state": {"method": "r²SCAN+rVV10", "program": "our DFT code", "energy_above_hull_meV_per_atom": 0, "magnetic_order": "none"}, "notes_on_the_results": {"notes": ["Charges from +2 to −2 were calculated, in a supercell of 78 atoms whose images lie 12.0 Å apart. There, at one mean-value k-point, away from Γ, VASP relaxed 17 defect structures with PBEsol, and then, with r²SCAN+rVV10, the best at each charge that the defect held. A relaxation stops, often at its first step in the second functional, once it is predicted to gain under 4 meV more in the first or 8 meV in the second, and that gain is counted. One that runs out of steps may have up to 50 meV left. The size correction (after Kumagai and Oba) uses a static permittivity of 15.3 to 18.9 by axis, from our DFT code's perturbation theory with r²SCAN. That functional gives this crystal a direct gap of only 0.39 eV, so the permittivity is a rough one, from a coarse k-mesh that avoids the points of high symmetry. Of three sites it is on the one that is lowest at a charge of 0, by 0.04 and 0.16 eV in PBEsol. Its other charges were started only there, and on another site its levels may differ.", "The band edges are HSE06's, by our DFT code, 0.6 eV apart. Aligned by the mean electrostatic potential, HSE06's valence-band top lies 0.15 eV below r²SCAN+rVV10's, and its conduction-band bottom 0.12 eV above r²SCAN+rVV10's, whose gap is 0.36 eV with the supercell's settings. These values leave out spin–orbit coupling, which narrows the ground state's gap by 0.06 eV. Unless it is said below, a deep level stays put while those edges move, so its depth changes by that edge's shift.", "The defect's levels aren't settled, since the search for a trapped hole found only one that is spread over many atoms, whose depth this method can't give.", "What follows is what came out all the same, and none of it is settled. The states that are counted give no level in the gap.", "At a charge of 0, it has 1 Al at 2.48 Å and 6 Ca at 3.07 to 3.15 Å, where Sb had 1 Al at 2.67 Å and 6 Ca at 3.19 to 3.23 Å.", "Formation energy, not settled: 0.11 eV with the Fermi level in mid-gap (0.11 eV at the valence-band top and 0.11 eV at the conduction-band bottom), under the conditions of growth that favour the defect most, with chemical potentials, counted from the elements at 0 K, of −0.61 eV for As and −0.01 eV for Sb, in equilibrium with solid CaSb₂ from the Materials Project, solid Ca₃Al₂As₄ from the Materials Project and solid Ca₁₄AlSb₁₁ from the Materials Project.", "The remaining notes are on the crystal's structure and ground state.", "The ground state's band edges weren't searched for again with spin–orbit coupling, so its gap with that may be too wide.", "In r²SCAN+rVV10, a gap as narrow as this crystal's is often half the real one, or less."], "on_the_method": {"known_error": "This sort of defect wasn't checked systematically, but donors' levels deeper than 0.1 eV were 0.4 eV from measured ones on average, and anion vacancies' 0.6 eV; formation energies were 0.5 eV off for Schottky and Frenkel pairs, nearly all in halides, and a like calculation of neutral oxygen vacancies was 0.8 eV off."}}, "run_times": {"this_property": ["Our DFT code, r²SCAN single point, 2 runs (26 atoms): 22 s (12 k-points) and 56 s (81 k-points) on 4 vCPUs (Intel Xeon).", "Our DFT code, r²SCAN single point with band energies (26 atoms, 40 k-points, bands at 71 k-points): 4 s on one H100 GPU.", "Our DFT code, r²SCAN single point with band energies, 2 runs (26 atoms, 40 k-points): 28 s (bands at 12 k-points) and 73 s (bands at 7 k-points) on 4 vCPUs.", "Our DFT code, HSE06 single point with band energies (26 atoms, 12 k-points, bands at 2 k-points): 4.8 min on 32 vCPUs (Intel Xeon).", "Our DFT code, r²SCAN single point with band energies (26 atoms, 32 k-points, bands at 4 k-points): 11 s on 16 vCPUs (Intel Xeon).", "Our DFT code, r²SCAN DFPT permittivity and Born charges with their ground state (26 atoms, 12 k-points): 5.2 min on 16 vCPUs (AMD EPYC).", "Our DFT code, r²SCAN DFPT Γ-point phonons with their ground state (26 atoms, 12 k-points): 36 min on 16 vCPUs (Intel Xeon).", "pydefect, finite-size charge corrections, 12 runs: 2 to 3 s each on 4 vCPUs (AMD EPYC), summing to 34 s.", "Its runs, timed or not, include those on the perfect crystal, and any on an element, but not those behind its hull of competing phases."]}}